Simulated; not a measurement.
{"formula": "Ca2Cu3AuGe4", "space_group": "P-4m2", "property": "Bader charges", "method": {"name": "r²SCAN, with Bader's analysis of the density", "program": "our DFT code", "known_error": "In our tests on over 100 crystals, our DFT code's and VASP's mean charges of an element differed by 0.01 e in the median, and by about 0.3 e at most, in perchlorates, where our DFT code's match a calculation with all the electrons."}, "notes": ["Sites are numbered by element in the order of the structure's list, and are given only where an element's atoms differ by 0.05 e or more.", "A Bader charge is not an oxidation state: in a salt it's usually smaller, and in an alloy it also counts how the atoms share the space.", "Our own script averages the atoms' charges, and gives any maximum of the density on a bond between two like atoms of a non-metal or metalloid to those atoms.", "Electrons between the atoms, as in an electride, count as an atom's unless the density has a maximum there.", "The values leave out spin–orbit coupling."], "values": {"mean_charges_e": {"Ca": 1.42, "Cu": -0.24, "Au": -0.86, "Ge": -0.31}, "charges_of_unlike_sites_e": {"Cu1": -0.02, "Cu2": -0.36}, "mean_basin_volumes_Å3": {"Ca": 13.7, "Cu": 15.8, "Au": 23.4, "Ge": 20.4}}, "structure": {"cell": {"a": 4.171, "c": 10.333}, "sites": [["Ca", "2g", 0, 0.5, 0.2509], ["Cu", "1a", 0, 0, 0], ["Cu", "2g", 0, 0.5, 0.6285], ["Au", "1b", 0.5, 0.5, 0], ["Ge", "1c", 0.5, 0.5, 0.5], ["Ge", "1d", 0, 0, 0.5], ["Ge", "2g", 0, 0.5, 0.8577]], "relaxed_in": "r²SCAN", "starting_structure": "a calculated one from the Alexandria database"}, "ground_state": {"method": "r²SCAN", "program": "our DFT code", "energy_above_hull_meV_per_atom": 59, "magnetic_order": "none"}, "run_times": {"this_property": ["Our DFT code, r²SCAN single point with Bader charges (10 atoms, 486 k-points): 41 s on 4 vCPUs (AMD EPYC)."]}}